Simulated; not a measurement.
{"formula": "AgMgIn4Se8", "space_group": "R3m", "property": "orbital make-up of the electronic states", "method": {"name": "r²SCAN+rVV10, with Löwdin's projections of the states", "program": "our DFT code", "known_error": "In our tests on 61 crystals, our DFT code and VASP agreed within 0.05 eV on a centre and 1 point on a share nine times in ten, but another choice of orbitals often changes a share by 10 to 60% of itself, and typically moves a centre by 0.1 eV, or by 0.3 for an early metal's d and 0.7 for a metal's p."}, "notes": ["Our DFT code projects the states on free atoms' orbitals, made orthogonal by Löwdin's method, and our own script averages over energy, so counts and shares are approximate.", "A shell's centre is the mean energy of the middle 80% of its filled states, over all its element's atoms, and its marks are the means around their 10% and 90% points. Its count includes its share of the bonds, so a formally empty shell has one too.", "Energies are from the Fermi level, and states are counted down to −12 eV, or −17 for In 5s, In 5p and Se 4p. A shell may have gaps between its marks, so its centre is a mean and needn't be a level. Weight in a distant band can pull a mark far out, and the centre too.", "Densities of states are of both spins, and are converged to about 5%, except beside narrow peaks and in dips. Those at the Fermi level are averaged over about 0.1 eV, so beside a steep edge they take in its tail.", "The rest of the states lies in shells that aren't named, such as most elements' outer s, or in no orbital, as between the atoms. Most metals' empty p shells aren't projected on, so their neighbours' counts and shares take in part of that weight.", "These states are calculated without spin–orbit coupling, which would split In 5p and Se 4p."], "structure": {"cell": {"a": 7.985, "c": 19.447}, "sites": [["Ag", "3a", 0, 0, 0], ["Mg", "3a", 0, 0, 0.3784], ["In", "3a", 0, 0, 0.7612], ["In", "9b", 0.1605, 0.8395, 0.2163], ["Se", "3a", 0, 0, 0.1347], ["Se", "3a", 0, 0, 0.6249], ["Se", "9b", 0.1529, 0.8471, 0.467], ["Se", "9b", 0.1776, 0.8224, 0.964]], "relaxed_in": "r²SCAN+rVV10", "starting_structure": "a calculated one from the Alexandria database"}, "values": {"filled_shells": {"Ag 4d": {"electrons_per_atom": 9.7, "centre_eV": -3.52, "lower_mark_eV": -4.4, "upper_mark_eV": -1.5}, "In 5s": {"electrons_per_atom": 1.0, "centre_eV": -5.9, "lower_mark_eV": -12.0, "upper_mark_eV": -3.3}, "In 5p": {"electrons_per_atom": 1.6, "centre_eV": null, "lower_mark_eV": null, "upper_mark_eV": -1.5}, "Se 4p": {"electrons_per_atom": 4.7, "centre_eV": -2.21, "lower_mark_eV": -5.0, "upper_mark_eV": -0.5}}, "states_at_the_fermi_level_per_eV_per_atom": 0.71, "mean_states_per_eV_per_atom_in_ranges_from_the_fermi_level": {"−1.5 to 0 eV": 0.81, "−0.3 to 0 eV": 0.5, "0 to 0.3 eV": 0.23, "0 to 1.5 eV": 0.056}, "shares_at_the_fermi_level_percent": {"Se 4p": 84, "Ag 4d": 12, "In 5p": 1, "the rest": 3}, "states_at_the_fermi_level_per_eV_per_atom_of_its_element": {"Ag 4d": 1.15, "In 5s": 0.011, "In 5p": 0.029, "Se 4p": 1.05}}, "ground_state": {"method": "r²SCAN+rVV10", "program": "our DFT code", "energy_above_hull_meV_per_atom": 51, "magnetic_order": "none"}, "notes_on_the_results": {"notes": ["Part of In 5p lies far down, among the s bands, which pull its lower mark down to −12.8 eV, and can pull its centre too, which comes out at −5.53 eV, so neither is given as a value.", "Within 1.5 eV of the Fermi level the density of states, per eV and atom and averaged over about 0.1 eV, is highest (1.13) at −0.55 eV. It stays above half of that from −2.88 to −0.33 eV, which reaches beyond those 1.5 eV. Unaveraged, it is under 0.002, as in a gap or a very light band, from about +0.13 to +0.53 eV."]}, "run_times": {"this_property": ["Our DFT code, r²SCAN+rVV10 single point with density of states (14 atoms, 6×6×6 k-mesh, 10×10×10 k-mesh for the density of states): 76 s on 16 vCPUs (AMD EPYC)."]}}